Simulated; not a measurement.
{"formula": "K4CuAgSb2", "space_group": "C2/m", "property": "refractive index and optical absorption", "method": {"name": "r²SCAN+rVV10 by independent particles, moved to HSE06's gap, without excitons, local fields, phonons or spin–orbit coupling", "program": "dft", "known_error": "In our tests on 54 crystals with direct gaps over 1.2 eV, it missed the refractive index measured below the gap by 3% on average, while Abbe numbers were about a quarter too high, and absorption near the edge was often only half the measured."}, "notes": ["If p, d or f levels of Sb form a band edge, spin–orbit coupling mixes them, which can brighten a weak or forbidden transition, though not one that parity forbids, and can shrink the spread between polarisations.", "The onsets share the error of HSE06's gap. In our tests on 80 compounds of Cu or Ag, HSE06 missed the measured gap by 0.35 eV on average, and was usually too narrow.", "The remaining notes are on the crystal's structure and ground state.", "The gap in r²SCAN+rVV10 is typically 20 to 30% too narrow, by our tests."], "caution": "Some of these results are doubtful; see the notes after them.", "values": {"refractive_index_at_long_wavelengths": 2.59, "electronic_permittivity": 6.72, "refractive_index_at_589_nm": 3.24, "refractive_index_at_589_nm_by_polarisation": {"along b": 2.74, "at 38° from c": 3.44, "at 36° from a": 3.5}, "birefringence_at_long_wavelengths": 0.443, "birefringence_at_589_nm": 0.756, "abbe_number": null, "onset_of_direct_absorption_at_1_per_μm_eV": 2.2, "onset_above_band_gap_eV": 0.48, "onset_of_direct_absorption_at_10_per_μm_eV": 2.41, "direct_absorption_at_589_nm_per_μm": 0.45, "efficiency_of_an_ideal_solar_cell_0.5_μm_thick_by_direct_absorption_percent": 15.2}, "structure": {"cell": {"a": 8.104, "b": 10.415, "c": 6.156, "beta": 91.94}, "sites": [["K", "8j", 0.1491, 0.3294, 0.251], ["Cu", "2a", 0, 0, 0], ["Ag", "2c", 0, 0, 0.5], ["Sb", "4i", 0.2573, 0, 0.2369]], "relaxed_in": "r²SCAN+rVV10", "starting_structure": "a calculated one from the Open Quantum Materials Database"}, "ground_state": {"method": "r²SCAN+rVV10", "program": "dft", "energy_above_hull_meV_per_atom": 16, "magnetic_order": "none"}, "notes_on_the_results": {"notes": ["Every transition is moved up by 0.45 eV, which makes the least direct gap 1.97 eV, as in HSE06. The band gap in HSE06 is 1.72 eV, and without phonons nothing is absorbed between the two.", "The transition across r²SCAN+rVV10's least direct gap, at Γ, is weak: its Kane energy 2|p|²/m is 0.30 eV, as a mean over polarisations. The first transition at that point whose mean Kane energy is 1 eV or more lies 0.34 eV higher.", "Some polarisation reaches 1 per μm at 2.03 eV, and at 2.28 eV all of them do, a spread of 0.26 eV. The first polarisation lies along b and the last at 10° from a, 90° apart.", "Up to 9 eV, the mean ε₂, smoothed by 0.1 eV, has a peak of 12 at 3.4 eV.", "Light of 589 nm lies above the direct gap, so the index there is the real part of a complex one, which we haven't tested and which can change fast with the wavelength. The mean index rises by 0.9546 from 656 to 486 nm, for an Abbe number of 2.4, which doesn't count, since the crystal absorbs at or near those wavelengths.", "Sunlight (AM1.5G) offers 21.8 mA/cm² above the band gap of 1.72 eV, of which a film 500 nm thick on a mirror, with no reflection at its front, absorbs 11.7 by direct transitions. With only the radiative loss of a perfect absorber with that gap, a film's efficiency would be 15.2%."]}, "run_times": {"this_property": ["HSE06 single point with band energies (8 atoms, 64 k-points, bands at 2 k-points): 21 s on 16 vCPUs (AMD EPYC).", "r²SCAN+rVV10 single point with independent-particle optics (8 atoms, 75 k-points, 98 bands, k·p interpolation between the k-points): 45 s on 4 vCPUs (AMD EPYC).", "r²SCAN+rVV10 single point with independent-particle optics (8 atoms, 75 k-points, 1 k-point for the optics, 17 empty bands): 26 s on 4 vCPUs (AMD EPYC).", "Together these used 10 vCPU-minutes."]}}